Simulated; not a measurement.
{"formula": "TlNbWO6", "space_group": "Imma", "property": "refractive index and optical absorption", "method": {"name": "r²SCAN by independent particles, moved to HSE06's gap, without excitons, local fields, phonons or spin–orbit coupling", "program": "dft", "known_error": "In our tests on 54 crystals with direct gaps over 1.2 eV, it missed the refractive index measured below the gap by 3% on average, while Abbe numbers were about a quarter too high, and absorption near the edge was often only half the measured."}, "notes": ["If p, d or f levels of Tl and W form a band edge, spin–orbit coupling mixes them, which can brighten a weak or forbidden transition, though not one that parity forbids.", "The onsets share the error of HSE06's gap. In our tests on 35 oxides of early transition metals to which it gave over 4 eV, HSE06's gap was always wider than the measured one, mostly an edge of absorption, by 1.0 eV on average.", "Coordinates of k are in the reciprocal axes of the conventional cell.", "The remaining notes are on the crystal's structure and ground state.", "In a wide-gap oxide of Ti, V, Nb, Ta, Mo or W, the gap in r²SCAN is typically 0 to 15% below the measured edge of absorption, by our tests.", "With spin–orbit coupling a gap in r²SCAN is usually too narrow, so it needn't be nearer the real one than the gap without."], "caution": "The crystal's structure or ground state is in some doubt; see the notes after the results.", "structure": {"cell": {"a": 7.285, "b": 7.351, "c": 10.395}, "sites": [["Tl", "4e", 0, 0.25, 0.6651], ["Nb", "4a", 0, 0, 0], ["W", "4c", 0.25, 0.25, 0.25], ["O", "4e", 0, 0.25, 0.3071], ["O", "4e", 0, 0.25, 0.9333], ["O", "16j", 0.1892, 0.067, 0.1282]], "relaxed_in": "r²SCAN", "starting_structure": "a calculated one from the Materials Project"}, "values": {"refractive_index_at_long_wavelengths": 2.28, "electronic_permittivity": 5.2, "refractive_index_at_589_nm": 2.39, "refractive_index_at_589_nm_by_polarisation": {"along a": 2.37, "along b": 2.4, "along c": 2.39}, "birefringence_at_long_wavelengths": 0.03, "birefringence_at_589_nm": 0.032, "abbe_number": 17, "onset_of_direct_absorption_at_1_per_μm_eV": 4.44, "onset_above_band_gap_eV": 0.27, "onset_of_direct_absorption_at_10_per_μm_eV": 4.64, "direct_absorption_at_589_nm_per_μm": 0, "efficiency_of_an_ideal_solar_cell_0.5_μm_thick_by_direct_absorption_percent": 0.0}, "ground_state": {"method": "r²SCAN", "program": "dft", "energy_above_hull_meV_per_atom": 24, "magnetic_order": "none"}, "notes_on_the_results": {"notes": ["Every transition is moved up by 0.94 eV, which makes the least direct gap 4.30 eV, as in HSE06. The band gap in HSE06 is 4.16 eV, and without phonons nothing is absorbed between the two.", "The transition across r²SCAN's least direct gap, at a point near k = (0.25, 0, 1), is forbidden or nearly so: its Kane energy 2|p|²/m is under 0.01 eV. The first transition at that point whose mean Kane energy is 1 eV or more lies 0.50 eV higher.", "The polarisations' onsets lie close together: their spread, from where one reaches 1 per μm to where all do, is 0.07 eV.", "Up to 11 eV, the mean ε₂, smoothed by 0.1 eV, has peaks of 14 at 5.5 eV and 3.1 at 9.8 eV.", "Spin–orbit coupling, which is left out, narrows the band gap by 0.12 eV, but hardly changes the least direct one.", "The remaining notes are on the crystal's structure and ground state.", "The crystal's relaxation moved far from the starting structure.", "The crystal lies 24 meV per atom above another structure of this formula, one from our own calculations in space group Ima2."]}, "run_times": {"this_property": ["HSE06 single point with band energies (18 atoms, 3×3×3 k-mesh, bands at 11 k-points): 20 s on 16 vCPUs (Intel Xeon 6975P-C).", "r²SCAN single point with independent-particle optics (18 atoms, 72 k-points, 36-point k-mesh for the optics, 154 bands, k·p interpolation between the k-points): 1.8 min on 4 vCPUs (Intel Xeon).", "r²SCAN single point with independent-particle optics (18 atoms, 72 k-points, 1 k-point for the optics, 50 empty bands): 27 s on 4 vCPUs (Intel Xeon).", "Together these used 14 vCPU-minutes."]}}